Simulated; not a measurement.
{"formula": "Ca7Pd3", "space_group": "P6_3mc", "property": "optical response and colour of a metal", "method": {"name": "r²SCAN", "program": "dft", "known_error": "In our tests on 21 metals, its reflectance near 633 nm missed the measured one by 4 percentage points in the median, but by 19 to 28 in copper, TiN and AuAl₂, and in an earlier test by 38 in VN."}, "notes": ["The spectrum is that of independent particles, without local fields or spin–orbit coupling. The free electrons' damping isn't calculated, but taken as 0.1 eV. The transitions between bands are smeared by 0.1 eV, and their lifetimes, which would smooth peaks and dips, are left out.", "A reflectance is a flat surface's at normal incidence, and the colour is that of its mirror reflection in daylight. They and ε are means over polarisations. The film is free-standing and has that mean ε, and the sunlight is AM1.5G. The sphere is far smaller than the wavelength, and a value for a range is a mean over photon energy.", "The lowest plasmon is taken as the first energy at which ε₁ rises through zero with an ε₂ under 2, or under 5 if that zero is sharp. The strongest peak of energy loss can lie far higher."], "caution": "The crystal's structure or ground state is in some doubt; see the notes after the results.", "structure": {"cell": {"a": 10.201, "c": 6.556}, "sites": [["Ca", "2b", "1/3", "2/3", 0], ["Ca", "6c", 0.1256, 0.8744, 0.224], ["Ca", "6c", 0.4594, 0.5406, 0.5306], ["Pd", "6c", 0.1881, 0.8119, 0.7976]], "relaxed_in": "r²SCAN", "starting_structure": "a calculated one from the Open Quantum Materials Database"}, "values": {"unscreened_plasma_energy_of_free_electrons_eV": 2.45, "least_unscreened_plasma_energy_over_polarisations_eV": 2.09, "polarisation_of_plasmon_and_onset": "along c", "lowest_plasmon_eV": 5.38, "interband_onset_eV": null, "reflectance_percent": {"450 nm": 45, "550 nm": 64, "633 nm": 69, "650 nm": 70}, "permittivity_at_633_nm": {"ε1": -9.2, "ε2": 7.8}, "interband_ε2": {"0.5 eV": 65, "0.75 eV": 45, "1 eV": 36, "1.25 eV": 26, "1.5 eV": 17, "2 eV": 7.3, "3 eV": 4.1, "5 eV": 2.4}, "plasmonic_quality_−ε1/ε2_at_633_nm": 1.2, "colour_CIELAB": {"L*": 84, "a*": -2, "b*": 17, "C*": 17}, "sunlight_absorbed_by_an_opaque_piece_percent": 35, "daylight_through_a_10_nm_film_percent": 52, "width_of_hyperbolic_range_eV": 0.0, "absorption_of_a_small_sphere_in_water_um2_per_um3": {"400 to 700 nm": 46, "700 to 1350 nm": 5.5}, "mean_interband_ε2_from_800_to_2500_nm": 35}, "ground_state": {"method": "r²SCAN", "program": "dft", "energy_above_hull_meV_per_atom": 19, "magnetic_order": "none"}, "notes_on_the_results": {"notes": ["The free electrons' plasma energy is 2.45 eV (2.1 across c and 3.0 along c). The plasmon is given for light polarised along c, where the crystal conducts best. With the transitions between bands, the lowest plasmon lies at 5.38 eV, where that polarisation's ε₁ rises through zero and ε₂, with the free electrons' part, is 1.8. By axis, the lowest plasmons are: none under 8 eV (a zero at 5.52 eV is too damped) across c and 5.38 eV along c.", "Up to 8 eV, the mean ε₂ of the transitions between bands has local peaks of 4.8 at 3.7 eV and 3.0 at 5.9 eV. For light polarised along c, the ε₂ of the transitions between bands is already over 1 at 0.3 eV, the lowest energy that is looked at, so no onset is given. A clear window, in which it stays under 1 just above the plasmon, is looked for only where the plasmon lies under 5 eV.", "At 633 nm, depending on the polarisation, it reflects 68% across c and 71% along c, a contrast of 2 points by the unrounded values.", "Between 0.5 and 5 eV, a small sphere of it in water absorbs with its most prominent peak at 4.72 eV, where its cross-section for each volume is 111 μm² per μm³ and ε is −1.5 + 2.5i for the polarisation that absorbs most. The sphere's plasmon needs ε₁ near −3.5 and a small ε₂.", "From 5.39 eV to 5.51 eV, ε₁ is negative for one polarisation and positive for another, and that is the widest of several such stretches. But to count as hyperbolic it has to be larger in size than ε₂ in both, and no such range is 0.05 eV wide. Within that stretch it comes nearest at 5.44 eV, where ε is −0.18 + 2.1i across c and 0.18 + 1.8i along c.", "The remaining notes are on the crystal's structure and ground state.", "The crystal lies 19 meV per atom above another structure of this formula, one built by analogy with a form of Sr₇Pt₃, in space group Pnma."]}, "run_times": {"this_property": ["r²SCAN single point with independent-particle optics (20 atoms, 175 k-points, 384 bands, k·p interpolation between the k-points): 2.6 min on 16 vCPUs (Intel Xeon)."]}}